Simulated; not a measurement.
{"what": "The passage of one Sn atom through monolayer 1H-MoSe₂ with a vacancy of one Mo and three of its Se neighbours (cut from the upper face).", "series": ["Metals through monolayer 1H-MoSe₂ with a vacancy of one Mo and three of its Se neighbours (cut from the upper face) (the metal changes)", "Sn through openings in monolayer 1H-MoSe₂ (the opening changes)"], "method": "Plane-wave PAW DFT in our DFT code, with a smooth cutoff about 450 eV, Gaussian smearing of 0.01 eV, a dipole correction and a search for lower electronic states at each minimum and top. Structures, and every value that names no other method, are from r²SCAN+rVV10 on Γ alone, at its own lattice constant. The values of HSE06+rVV10, rev-vdW-DF2, RPBE are single points at those structures, and not their own minima or saddles. HSE06's rVV10 has our DFT code's own fitted damping. RPBE has no dispersion. Each value under energies includes the change that r²SCAN+rVV10 gave on a Γ-centred 3×3 k-mesh. The periodic cell is neutral, with one guest, and the sheet free-standing, with no substrate, metal film or field. Energies are static, with no zero-point or thermal terms, and with collinear spin and no spin–orbit coupling.", "search": "The learned potential PET-MAD-S 1.6 proposed the structures: it dropped the atom on up to ten spots of each face (or of one, where they're alike) and put it at 16 random places in the sheet, all within 2.5 Å of the defect's middle, and relaxed 8 ways through, of which 1 had its minima relaxed in DFT. The minima and tops given here were then relaxed in r²SCAN+rVV10, with every atom free and the cell fixed, the tops by a climbing elastic band. The atom was also dropped into the widest channel, and straight over the potential's best landing, in r²SCAN+rVV10 itself. The path is the lowest over all those hops, which may be joined through copies by symmetry. Hops that looked far lower than the highest weren't climbed. No path was tried on which the atom stays behind in place of one of the sheet's, so a lower route may exist. The landings and the path were chosen on the coarser k-mesh. In choosing the deepest minimum, one more within 0.15 eV of the lowest was also compared on the finer one.", "lab_check": "The barriers are unchecked, as we found no measured one for a metal's passage through a known opening. Against related measurements, mostly on supported sheets or bulk crystals, r²SCAN+rVV10 missed two of our marks. Taking a top under the free atom's energy plus 0.3 eV as passable, it gave 4 of 5 reported outcomes (3 of them inferred with DFT's help), but not the only one that was blocked, Au at bilayer silica. For K on graphene it gave a binding 46% (0.46 eV) stronger, and a height just over 7% lower, than those on graphite, against marks of 25% and 7%. It met our marks on 6 bond lengths in graphene's holes (1.2% off on average; 4 are EXAFS fits of N-doped carbon powders) and on adatoms' sites and magnetism (5 of 6 right, but not Co's site).", "known_errors": "The search can miss a lower path or minimum. A second one, with other random starts and twice the effort, moved 5 of 58 random cases' barriers by over 0.1 eV: one down by 0.4 eV (53%), and four up by 8 to 14%. Another learned potential led DFT to a barrier over 0.1 eV lower in 2 of 27 (by 4 to 5%), and to such a deeper minimum in 1 of 28 (by 7% of its binding). Cells about twice as large moved 10 barriers by 0.05 eV on average (1.5% of their mean, but 45% of the smallest), and their binding energies by up to 7%, though the cases that depend most on the k-mesh weren't among them. In 4 cases VASP, on the same structures, differed by up to 0.02 eV in the barrier (at most 8%) and up to 0.13 eV in the binding energy (29% of that one).", "definitions": "A minimum counts if the guest has pulled none of the sheet's atoms from its place and lies within 3.3 Å of the defect's axis, or else only where no other was found. A landing is the lowest such one that an atom dropped from that side relaxed into, which can lie within the sheet, or at which the proposed paths stopped at over 2.2 Å from the middle on that side, if the way from there has the same top. A barrier is the path's top over that landing, so it leaves out the energy to get away again afterwards. The binding energy is the free atom's and the empty sheet's, less that of the deepest minimum that counts, which needn't lie on the path. A height is over the sheet's middle plane, as that lies about the atom. The solid metal is β-Sn.", "doubts": ["Some of these results are doubtful; see the notes after them."], "empty_sheet": {"cell": "Mo26Se51", "unstrained_lattice_constant_A": 3.304, "faces_are_alike": false, "widest_straight_channel_radius_to_the_nuclei_A": 1.8, "cell_moment_muB": {"r²SCAN+rVV10": 0.0, "HSE06+rVV10": 0.0, "rev-vdW-DF2": 0.0, "RPBE": 0.0}, "highest_filled_and_lowest_empty_level_from_the_upper_vacuum_eV": {"r²SCAN+rVV10": [-5.38, -4.5], "HSE06+rVV10": [-5.7, -4.41]}, "about": "This is the lowest form that was found from starts near the plain cut. One whose atoms have hopped to other sites could be lower.", "largest_move_as_the_opening_relaxed_A": 2.61, "rebuilt": "Its lowest form that was found, which is used here, has moved one Se from a height of -1.7 to 0.9 Å."}, "free_atom_moment_muB": {"r²SCAN+rVV10": 2.0, "HSE06+rVV10": 2.0, "rev-vdW-DF2": 2.0, "RPBE": 2.0}, "outcome": "In r²SCAN+rVV10 the cell's moment is 2 μB at the upper landing and 0 at the top, so the barrier assumes that the spin changes freely on the way. In r²SCAN+rVV10 the opening holds the atom 2.2 eV more tightly than the perfect sheet does, so getting away costs more than passing.", "energies": {"barrier_from_above_eV": {"r²SCAN+rVV10": 0.35, "HSE06+rVV10": 0.25, "rev-vdW-DF2": 0.41, "RPBE": 0.34}, "barrier_from_below_eV": {"r²SCAN+rVV10": 0.43, "HSE06+rVV10": 0.38, "rev-vdW-DF2": 0.57, "RPBE": 0.41}, "binding_energy_eV": {"r²SCAN+rVV10": 3.28, "HSE06+rVV10": 3.61, "rev-vdW-DF2": 3.27, "RPBE": 2.4}, "top_over_the_free_atom_eV": {"r²SCAN+rVV10": -2.85, "HSE06+rVV10": -3.23, "rev-vdW-DF2": -2.7, "RPBE": -1.99}, "deepest_minimum_over_the_solid_metal_eV": {"r²SCAN+rVV10": 0.11}, "top_over_the_solid_metal_eV": {"r²SCAN+rVV10": 0.54}, "deepest_minimum_over_an_adatom_on_the_perfect_sheet_eV": {"r²SCAN+rVV10": -2.16, "HSE06+rVV10": -2.5, "rev-vdW-DF2": -2.16, "RPBE": -1.82}, "top_over_an_adatom_on_the_perfect_sheet_eV": {"r²SCAN+rVV10": -1.73, "HSE06+rVV10": -2.11, "rev-vdW-DF2": -1.59, "RPBE": -1.41}}, "agreement": {"barrier_from_above": "The 4 functionals span 0.16 eV (46% of r²SCAN+rVV10's value), and agree on the sign.", "binding_energy": "The 4 functionals span 1.21 eV (37% of r²SCAN+rVV10's value), and agree on the sign.", "top_over_the_free_atom": "The 4 functionals span 1.24 eV (44% of r²SCAN+rVV10's value), and agree on the sign."}, "rates": {"about": "log₁₀ of the passages a second of an atom at the upper landing, by Arrhenius's law with an assumed, and not calculated, attempt frequency of 10¹³ per second. It leaves out getting away on the far side, and the atom's leaving by easier ways.", "at_100_C": {"r²SCAN+rVV10": 8.3, "HSE06+rVV10": 9.6, "rev-vdW-DF2": 7.5, "RPBE": 8.4, "spread_in_decades": 2.2}, "at_400_C": {"r²SCAN+rVV10": 10.4, "HSE06+rVV10": 11.1, "rev-vdW-DF2": 9.9, "RPBE": 10.5, "spread_in_decades": 1.2}}, "landing_from_above": {"height_A": 2.12, "nearest_neighbours_A": {"Mo": [2.89, 2.94]}, "guest_hirshfeld_moment_muB": 0.19, "guest_bader_charge_e": 0.51, "largest_move_of_a_sheet_atom_A": 0.42, "cell_moment_muB": {"r²SCAN+rVV10": 2.0, "HSE06+rVV10": 0.0, "rev-vdW-DF2": 2.0, "RPBE": 2.0}, "highest_filled_and_lowest_empty_level_from_the_upper_vacuum_eV": {"r²SCAN+rVV10": [-5.16, -4.66], "HSE06+rVV10": [-5.36, -4.55]}}, "landing_from_below": {"height_A": -1.95, "nearest_neighbours_A": {"Mo": [2.84, 2.84]}, "guest_hirshfeld_moment_muB": 0.0, "guest_bader_charge_e": 0.57, "largest_move_of_a_sheet_atom_A": 0.16, "cell_moment_muB": {"r²SCAN+rVV10": 0.0, "HSE06+rVV10": 0.0, "rev-vdW-DF2": 0.0, "RPBE": 0.0}, "highest_filled_and_lowest_empty_level_from_the_upper_vacuum_eV": {"r²SCAN+rVV10": [-5.33, -4.68], "HSE06+rVV10": [-5.59, -4.62]}}, "top_of_the_path": {"height_A": -1.2, "nearest_neighbours_A": {"Se": [2.59, 2.65, 2.72], "Mo": [2.67]}, "guest_hirshfeld_moment_muB": 0.02, "guest_bader_charge_e": 0.66, "largest_move_of_a_sheet_atom_A": 0.94, "cell_moment_muB": {"r²SCAN+rVV10": 0.0, "HSE06+rVV10": 0.0, "rev-vdW-DF2": 0.0, "RPBE": 0.0}, "highest_filled_and_lowest_empty_level_from_the_upper_vacuum_eV": {"r²SCAN+rVV10": [-5.16, -4.89], "HSE06+rVV10": [-5.59, -4.79]}, "energy_of_bending_the_sheet_alone_eV": 1.64}, "path": {"about": "From above to below, in r²SCAN+rVV10, without the finer mesh. Energies count from the landing from above, and the images' include the smearing's entropy.", "steps": [{"minimum_eV": 0.0, "height_A": 2.12, "nearest_neighbours_A": {"Mo": [2.89, 2.94]}}, {"hop": "climbed", "top_eV": 0.11, "images_height_A": [2.12, 1.32, 0.79, 0.6, 0.14], "images_eV": [0.0, 0.0, 0.11, 0.1, -0.04], "images_cell_moment_muB": [2.0, 0.0, 0.0, 0.0, 0.0]}, {"minimum_eV": -0.04, "height_A": 0.14, "nearest_neighbours_A": {"Se": [2.64, 2.66, 2.72], "Mo": [2.83, 2.83]}}, {"hop": "climbed", "top_eV": 0.38, "images_height_A": [0.14, -0.21, -0.73, -1.2, -1.46, -1.67, -1.8, -1.95], "images_eV": [-0.04, 0.06, 0.28, 0.38, 0.24, 0.08, 0.0, -0.08], "images_cell_moment_muB": [0.0, 0.0, 0.0, 0.0, 0.0, 0.0, 0.0, 0.0]}, {"minimum_eV": -0.08, "height_A": -1.95, "nearest_neighbours_A": {"Mo": [2.84, 2.84]}}], "crosses_this_far_from_the_axis_A": 0.6}, "structures": {"about": "Cartesian positions in Å, from r²SCAN+rVV10, of the guest and of 24 of the sheet's atoms about its way.", "cell": [[14.866, 8.583, 0.0], [-14.866, 8.583, 0.0], [0.0, 0.0, 17.0]], "empty": ["Mo 3.38 0.04 -0.09", "Se -3.30 1.85 1.64", "Se -3.29 1.95 -1.73", "Se 1.49 -0.78 -1.33", "Mo -1.69 2.83 -0.02", "Se 0.00 1.38 0.90", "Se -1.67 4.69 1.64", "Se -1.63 4.73 -1.67", "Mo 1.69 2.83 -0.02", "Se 3.30 1.85 1.64", "Se 3.29 1.95 -1.73", "Mo 0.00 5.66 0.00", "Se 1.67 4.68 1.64", "Se 1.63 4.73 -1.67", "Mo -1.67 -2.89 -0.21", "Se 0.00 -3.60 1.54", "Se 0.00 -3.84 -1.81", "Mo 1.67 -2.88 -0.21", "Se -3.24 -3.75 1.56", "Se -3.32 -3.85 -1.78", "Se -4.93 -0.96 1.61", "Se -4.98 -0.91 -1.74", "Mo -3.38 0.04 -0.09", "Se -1.49 -0.77 -1.32"], "landing_from_above": ["Sn -1.77 -0.96 2.06", "Mo 3.36 0.03 -0.06", "Se -3.28 1.85 1.60", "Se -3.24 1.97 -1.74", "Se 1.37 -0.74 -1.17", "Mo -1.66 2.90 0.00", "Se -0.07 1.37 0.94", "Se -1.67 4.74 1.66", "Se -1.61 4.77 -1.69", "Mo 1.68 2.80 0.02", "Se 3.30 1.84 1.67", "Se 3.27 1.93 -1.70", "Mo 0.00 5.68 0.01", "Se 1.66 4.69 1.65", "Se 1.63 4.70 -1.65", "Mo -1.67 -2.86 -0.18", "Se 0.03 -3.62 1.55", "Se 0.02 -3.81 -1.78", "Mo 1.72 -2.87 -0.16", "Se -3.27 -3.76 1.58", "Se -3.35 -3.84 -1.76", "Se -4.92 -0.96 1.60", "Se -5.01 -0.96 -1.75", "Mo -3.35 0.01 -0.16", "Se -1.66 -0.90 -1.68"], "landing_from_below": ["Sn 0.00 1.86 -2.01", "Mo 3.43 0.05 -0.11", "Se -3.33 1.82 1.64", "Se -3.42 1.94 -1.77", "Se 1.54 -0.78 -1.35", "Mo -1.84 2.85 -0.08", "Se 0.00 1.46 0.81", "Se -1.66 4.70 1.62", "Se -1.68 4.75 -1.72", "Mo 1.84 2.85 -0.08", "Se 3.34 1.82 1.65", "Se 3.42 1.94 -1.77", "Mo 0.00 5.65 -0.05", "Se 1.66 4.70 1.62", "Se 1.68 4.75 -1.72", "Mo -1.67 -2.88 -0.21", "Se 0.00 -3.60 1.53", "Se 0.00 -3.85 -1.82", "Mo 1.67 -2.89 -0.21", "Se -3.23 -3.74 1.57", "Se -3.32 -3.85 -1.77", "Se -4.94 -0.96 1.61", "Se -5.03 -0.93 -1.74", "Mo -3.43 0.05 -0.12", "Se -1.54 -0.78 -1.36"], "top_of_the_path": ["Sn -0.38 0.77 -1.11", "Mo 3.39 0.04 -0.07", "Se -3.27 1.77 1.54", "Se -3.34 1.98 -1.79", "Se 1.65 -0.87 -1.58", "Mo -1.69 2.85 -0.07", "Se 0.07 1.56 1.45", "Se -1.65 4.67 1.68", "Se -1.63 4.77 -1.68", "Mo 1.71 2.83 0.05", "Se 3.34 1.85 1.67", "Se 3.28 1.96 -1.69", "Mo -0.01 5.66 0.03", "Se 1.67 4.71 1.69", "Se 1.63 4.72 -1.63", "Mo -1.72 -2.85 -0.28", "Se -0.05 -3.57 1.49", "Se 0.01 -3.85 -1.81", "Mo 1.69 -2.87 -0.17", "Se -3.25 -3.69 1.52", "Se -3.36 -3.89 -1.82", "Se -4.84 -0.95 1.52", "Se -5.03 -0.94 -1.82", "Mo -3.32 -0.02 -0.26", "Se -1.86 -1.09 -2.12"]}, "notes_on_the_results": {"doubts": ["The top is a crossing of two electronic states, and not a smooth saddle. Other functionals would put that crossing elsewhere, so their single points there are probably too low."]}, "run_times": ["relaxation with r²SCAN+rVV10 in our DFT code (3 atoms): 7 s on 8 vCPUs (AMD EPYC).", "starting structures, relaxed by the learned potential PET-MAD-S 1.6 (77 atoms): 65 s on 4 vCPUs (AMD EPYC).", "r²SCAN+rVV10 relaxations in our DFT code, with searches for lower electronic states, 33 runs (77 to 78 atoms): 201 to 2,419 s each on 16 vCPUs (AMD EPYC, Intel Xeon).", "a search for resting places and paths, by the learned potential PET-MAD-S 1.6 (78 atoms): 1,037 s on 8 vCPUs (AMD EPYC).", "r²SCAN+rVV10 climbing elastic band in our DFT code, with a search for lower electronic states at its top, 2 runs (78 atoms): 3,767 to 3,888 s each on 16 vCPUs (AMD EPYC).", "single points in our DFT code, with searches for lower electronic states, by r²SCAN+rVV10, rev-vdW-DF2, RPBE, 6 runs (1 to 78 atoms): 136 to 4,592 s each on 16 vCPUs (AMD EPYC, AMD EPYC 9755, Intel Xeon).", "HSE06+rVV10 single point in our DFT code, started from r²SCAN+rVV10's, with searches for lower electronic states, 3 runs (78 atoms): 93 to 178 s each on one H100.", "single points in our DFT code, with searches for lower electronic states, by r²SCAN+rVV10 (77 atoms): 1,745 s on 16 vCPUs (Intel Xeon).", "HSE06+rVV10 single point in our DFT code, started from r²SCAN+rVV10's, with searches for lower electronic states, 2 runs (1 to 77 atoms): 23 to 182 s each on one H200.", "r²SCAN+rVV10 relaxation of the solid metal in our DFT code (2 atoms): 20 s on 8 vCPUs (AMD EPYC)."]}